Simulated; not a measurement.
{"fragment": "N(CH3)2", "formula": "C2H6N", "face": "Mo₃Si(110)", "about": "Part of a network of reactions for the thermal atomic layer deposition of Mo3Si on itself. The slab was cut from the crystal at rev-vdW-DF2's lattice (a = 4.891 Å), and is 6.7 Å thick, with its lowest 44% of atoms held and Si outermost. In rev-vdW-DF2 it had the lowest surface energy of 15 endings of 5 low-index faces that aren't polar, each in its smallest cell, at chemical potentials midway between those of the film's equilibria with its two neighbouring solids. In rev-vdW-DF2's tests of this slab with Cl, CO and an adatom, a finer k-mesh than the energies' moved an energy of adsorption by up to 0.008 eV (0.5%), a wider cell (where the site was the same) by 0.005 eV (0.3%), and more held layers by 0.05 eV (3.1%), where the percentages are of those energies' mean size.", "method": "Plane-wave PAW DFT. rev-vdW-DF2 made the structures and vibrations, from starts that learned potentials proposed, and r²SCAN+rVV10, optB88-vdW and RPBE are single points on those structures. optB88-vdW is close kin to rev-vdW-DF2, so their agreement shows little, and RPBE has no dispersion, so it binds large fragments too weakly. A star marks what is adsorbed. Each fragment is alone in its cell on a clean face, where a film that grows is crowded and rough. Energies are electronic, with no zero-point energy unless they say so. The slab is Mo48Si24, with its lowest 32 atoms held, in a cell of 1.35 nm² by 22.5 Å, with a dipole correction. Its k-mesh is 2×2 shifted for structures and 3×3 shifted for energies, which are extrapolated from a Gaussian smearing of 0.2 eV. Each energy had a search for lower electronic states. rev-vdW-DF2's also tested for a magnet, and the other methods have spin only where it found one. Free molecules and solids were relaxed in rev-vdW-DF2 too, in cells and meshes of their own, and each method has one cutoff for them and the slab. Atoms count as bonded within 1.22 times the sum of their covalent radii plus 0.1 Å, and hollows of different stacking aren't told apart. Wavenumbers are with the slab held still, so by the reduced mass the stretch of a bond to one of its atoms is too low, by up to about half where that atom is much the lighter.", "search": "The learned potential PET-MAD relaxed 112 starts, which were made by docking it at random sites. It then tried 64 changes to the lowest. Another learned potential relaxed 144 more starts. DFT relaxed 4 of the proposed structures.", "known_errors": ["Against 9 binding energies of H, O and small molecules on Ru, Rh and Ir, derived from measurements, the mean absolute error was 0.33 eV (29% of the mean size) in rev-vdW-DF2, 0.49 (43%) in r²SCAN+rVV10, 0.33 (29%) in optB88-vdW and 0.29 (25%) in RPBE. In rev-vdW-DF2, all of them were too strong. RPBE's error is mostly that of NH₃ and two alkanes, which it binds too weakly or not at all. In rev-vdW-DF2, 7 differences between them of over 0.2 eV (0.61 on average) were 25% off, and 100% had the right sign. So rev-vdW-DF2 missed our pass mark (0.2 eV and 25%, with differences under 50% off and 85% right in sign). Trends between faces are barely tested. No measured case had a halogen, a precursor or a large ligand, or was on Mo or a compound.", "A random 75 early fragments were searched again, about three times as hard and from another seed. In rev-vdW-DF2 that found a state over 0.1 eV lower (3% of a mean formation energy) in 6 of them, by at most 0.8 eV. The larger ones among them had had about 50 to 65 starts on PET-MAD, where later ones have 112."], "first_starts_that_became_something_else_on_PET-MAD": {"CH3NCH2* + H*": 5}, "formation_energy_eV": {"reaction": "2 CH4(g) + NH3(g) → N(CH3)2* + 2.5 H2(g)", "rev-vdW-DF2": 0.97, "r²SCAN+rVV10": 1.2, "optB88-vdW": 0.92, "RPBE": 2.16, "range": "1.24 eV, 94% of their mean size (0.28 eV without RPBE)", "signs": "agree"}, "in_rev-vdW-DF2": {"bonded": "N to 1 Mo and 1 Si", "bonds_to_the_slab_Å": {"N5–Si(s)": [1.86], "N5–Mo(s)": [2.39]}, "own_bonds_Å": {"C1–H2": 1.1, "C1–H3": 1.1, "C1–H4": 1.1, "C1–N5": 1.48, "N5–C6": 1.48, "C6–H7": 1.1, "C6–H8": 1.1, "C6–H9": 1.09}, "bader_charge_e": -0.69, "bader_charges_e": {"C1": 0.31, "H2": 0.02, "H3": 0.01, "H4": -0.01, "N5": -1.35, "C6": 0.3, "H7": 0.0, "H8": 0.01, "H9": 0.02}, "work_function_eV": {"clean": 4.7, "with_it": 4.25}, "d_band_centre_of_the_bonded_atoms_when_clean_eV": -0.28, "largest_move_of_a_slab_atom_Å": 0.12, "wavenumbers_cm-1": "103 111 151 209 239 269 296 389 497 893 1004 1069 1103 1121 1191 1373 1399 1399 1420 1424 1438 2889 2904 2953 2971 2979 3018", "poses_and_their_eV_above_it_on_the_structures_mesh": [["N to 1 Mo and 1 Si", 0.0], ["N to 1 Si", 0.19], ["N to 1 Si", 0.22], ["N to 1 Mo and 1 Si", 0.45]], "structure_Å": "C1 0.00 0.00 2.40; H2 -0.97 0.25 2.87; H3 0.77 -0.11 3.19; H4 -0.11 -0.97 1.88; N5 0.39 1.07 1.46; C6 0.66 2.28 2.25; H7 1.46 2.09 2.99; H8 -0.25 2.59 2.78; H9 0.98 3.10 1.59; Mo(s) -0.88 1.42 -0.53; Si(s) 1.52 0.57 0.07"}, "run_times": ["a search for a fragment's poses with the learned potential PET-MAD (81 atoms): 355 s on 16 vCPUs (AMD EPYC).", "relaxations with a learned potential, and not DFT (81 atoms): 20 s on one shared H100.", "rev-vdW-DF2 relaxation of a slab, 5 runs (72 to 81 atoms): 31 to 316 s each on 16 vCPUs (AMD EPYC, Intel Xeon).", "rev-vdW-DF2 single point on a slab, with a search for lower electronic states, 3 runs (72 to 81 atoms): 19 to 259 s each on 16 vCPUs (AMD EPYC).", "r²SCAN+rVV10 single point on a slab, with a search for lower electronic states, 2 runs (72 to 81 atoms): 95 to 250 s each on 16 vCPUs (AMD EPYC, Intel Xeon).", "optB88-vdW single point on a slab, with a search for lower electronic states, 2 runs (72 to 81 atoms): 30 to 140 s each on 16 vCPUs (AMD EPYC, Intel Xeon).", "RPBE single point on a slab, with a search for lower electronic states, 2 runs (72 to 81 atoms): 36 to 39 s each on 16 vCPUs (AMD EPYC).", "rev-vdW-DF2 force constants of an adsorbate by finite differences in the DFT code, 2 runs (81 atoms): 365 to 1,085 s each on 16 vCPUs (AMD EPYC, Intel Xeon)."]}